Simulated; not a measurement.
{"formula": "Na2AuAsI6", "space_group": "R3", "property": "relaxed structure and formation energy", "method": {"name": "r²SCAN+rVV10", "program": "our DFT code"}, "notes": ["A learned potential took the relaxation's first steps, and DFT finished it. No distortion of lower symmetry was looked for, except any that an order of spins or orbitals brings, so the crystal may be unstable against one.", "The values with spin–orbit coupling rest on a further run, with no atom moved. All the others leave it out. In our tests on six compounds, our DFT code and VASP differed by 0.01 eV per atom on average in the coupling's effect on the formation energy.", "The hull is built from a list of measured and predicted phases of these elements, in the same method. Most of those were relaxed by a learned potential and then loosely by DFT, which in a few left the potential's cell as it was.", "In our tests the cohesive energies of 22 transition metals missed by 0.4 eV per atom on average, and a compound carries its elements' errors in proportion.", "A label such as Na1 counts that element's sites, in the structure's order.", "The formation energy is relative to bcc Na, fcc Au, grey As and solid I₂.", "Our list of phases has no other structure of this formula, so none was compared.", "In our tests on compounds of Rh, Ir, Pd, Pt or Au with oxygen or a halogen, the gap in r²SCAN+rVV10 was typically 30 to 50% narrower than HSE06's, which may itself be too wide.", "With spin–orbit coupling a gap in r²SCAN+rVV10 is usually too narrow, so it needn't be nearer the real one than the gap without."], "structure": {"cell": {"a": 7.719, "c": 20.526}, "sites": [["Na", "3a", 0, 0, 0], ["Na", "3a", 0, 0, 0.4812], ["Au", "3a", 0, 0, 0.2193], ["As", "3a", 0, 0, 0.7948], ["I", "9b", 0.0033, 0.6994, 0.89], ["I", "9b", 0.0511, 0.3478, 0.3886]], "relaxed_in": "r²SCAN+rVV10", "before_relaxation": {"source": "a calculated one from the Alexandria database", "space_group": "R3", "cell": {"a": 7.846, "c": 21.722}, "sites": [["Na", "3a", 0, 0, 0], ["Na", "3a", 0, 0, 0.4857], ["Au", "3a", 0, 0, 0.2203], ["As", "3a", 0, 0, 0.7982], ["I", "9b", 0.0086, 0.706, 0.8908], ["I", "9b", 0.0528, 0.3514, 0.3958]]}}, "values": {"formation_energy_eV_per_atom": -0.613, "energy_above_hull_meV_per_atom": 62, "cohesive_energy_eV_per_atom": 2.4, "band_gap_eV": 2.1, "gap_is_direct": true, "least_direct_gap_eV": 2.1, "density_g_per_cm3": 5.08, "volume_Å3_per_atom": 35.31, "magnetic_order": "none", "formation_energy_with_spin_orbit_eV_per_atom": -0.596, "band_gap_with_spin_orbit_eV": 1.96, "least_direct_gap_with_spin_orbit_eV": 1.96, "dimensions_of_bonding": 3, "is_polar": true, "nearest_neighbours_Å": {"Au–I": 2.68, "As–I": 2.77, "Na–I": 3.13}, "neighbours": {"Na1": "6 I (3 at 3.13 and 3 at 3.25 Å) [NaI₆ octahedron, angles 77 to 108°]", "Na2": "6 I (3 at 3.13 and 3 at 3.15 Å) [NaI₆ octahedron, angles 81 to 98°]", "Au": "3 I at 2.68 Å [AuI₃ trigonal plane]", "As": "6 I (3 at 2.77 and 3 at 3.04 Å) [AsI₆ octahedron, angles 83 to 94°]", "I1": "1 Au at 2.68 Å, 1 As at 3.04 Å and 2 Na at 3.13 and 3.25 Å", "I2": "1 As at 2.77 Å and 2 Na at 3.13 and 3.15 Å"}, "lowest_mixture_of_other_formulas": [{"formula": "AsI3", "space_group": "R-3", "share_of_atoms": 0.4, "formation_energy_eV_per_atom": -0.198, "structure_is_from": "the Materials Project"}, {"formula": "NaI", "space_group": "Fm-3m", "share_of_atoms": 0.333, "formation_energy_eV_per_atom": -1.472, "structure_is_from": "the Materials Project"}, {"formula": "NaAuI4", "space_group": "P2_1/c", "share_of_atoms": 0.2, "formation_energy_eV_per_atom": -0.529, "structure_is_by_analogy": true}, {"formula": "Au", "share_of_atoms": 0.067}], "energy_above_that_mixture_meV_per_atom": 62}, "notes_on_the_results": {"notes": ["Through its 6 I, Na1 shares a face with 1 As, and corners with 6 Na (Na–I–Na 118 to 134°), 3 Au and 3 As. Through its 6 I, Na2 shares edges with 3 As, and corners with 6 Na (Na–I–Na 118 to 134°) and 3 Au. Through its 3 I, Au shares corners with 6 Na and 3 As. Through its 6 I, As shares a face with 1 Na, edges with 3 Na, and corners with 3 Na and 3 Au.", "No moments survive from a start with parallel spins.", "The band gap is direct, at the zone-boundary point k = (0, 0, 1.5). The valence bands are as high at a point near k = (0, 0, 0.94), to within 0.01 eV. Here k is in the reciprocal axes of the conventional cell."], "on_the_method": {"known_error": "On compounds with a large volume per atom in our tests, it missed measured formation enthalpies by 0.06 eV per atom and volumes by 1.7% on average. Its competing phases and elements may have used any of our builds. Put on one zero, their energies agreed within 0.13 meV per atom in nine of ten, but about one magnetic run in fifty ended in another state."}}, "run_times": {"relaxation_and_ground_state": ["The learned potential PET-MAD, first guess at the structure, which DFT may not use (10 atoms): 17 s on 4 vCPUs (Intel Xeon).", "Our DFT code, r²SCAN+rVV10 single point, 2 runs (10 atoms): 8 s (16 k-points) and 19 s (3×3×3 k-mesh, spin-polarised) on 4 vCPUs (Intel Xeon).", "Our DFT code, r²SCAN+rVV10 relaxation (10 atoms, 3×3×3 k-mesh, 9 steps): 34 s on 4 vCPUs (Intel Xeon).", "Our DFT code, r²SCAN+rVV10 relaxation (10 atoms, 5×5×5 k-mesh, 2 steps): 10 s on 16 vCPUs (Intel Xeon).", "Our DFT code, r²SCAN+rVV10 single point with band energies, 2 runs (10 atoms, 3×3×3 k-mesh): 11 s (bands at 53 k-points) and 16 s (bands at 45 k-points) on 16 vCPUs (Intel Xeon).", "Our DFT code, r²SCAN+rVV10 single point with band energies (10 atoms, 3×3×3 k-mesh, bands at 9 k-points): 14 s on 4 vCPUs (Intel Xeon).", "Our DFT code, r²SCAN+rVV10+SOC single point with band energies, 2 runs (10 atoms, 16 k-points): 15 s (bands at 9 k-points) and 40 s (with a search for the band edges over many further k-points) on 16 vCPUs (Intel Xeon).", "Together these used 31 vCPU-minutes."]}}